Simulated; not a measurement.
{"formula": "CaRu2O6", "space_group": "P-31m", "property": "surface energy and band edges", "of": {"face": "(1 0 -1 1)", "termination": "O, with O at 0.18 Å and Ru at 0.58 Å beneath it as cut"}, "method": {"name": "r²SCAN on a slab, with HSE06 for the band edges that are marked so", "program": "dft", "known_error": "Magnets with a gap are untested, and on ten faces of other crystals ionisation energies were on average 0.8 eV too low in r²SCAN and 0.4 eV off in HSE06, and up to 1.7 and 1.1 too low."}, "notes": ["The slab was started in the crystal's magnetic order, and no other was tried at the face.", "The band edges are the crystal's own, and leave out the face's states in the gap.", "The moments are sizes, for each element's outermost atoms, however deep those lie. Each is within a sphere whose radius is about 0.4 of its atom's shortest bond, so a change in that bond at the face changes the value by that alone.", "The cut breaks 5.8 Ca–O (2.38 Å) and 5.8 Ru–O (1.94 Å) bonds per nm², for the two new faces together.", "The slab's atoms weren't shaken in DFT, so any distortion that orders the orbitals at the face may have been missed. In our tests with a U on six faces whose ions have a choice of orbitals, shaking lowered two surface energies, by 12 and 23%.", "The slab is bare and stoichiometric. A learned potential (PET-OMat) chose its cut and starting positions, from which r²SCAN relaxed it, with its middle held. A reconstruction may have been missed.", "The remaining notes are on the crystal's structure and ground state.", "r²SCAN can choose the wrong magnetic order, or give one to a crystal that really has none."], "caution": "The crystal's structure or ground state is in some doubt; see the notes after the results.", "structure": {"cell": {"a": 5.176, "c": 4.906}, "sites": [["Ca", "1a", 0, 0, 0], ["Ru", "2d", "1/3", "2/3", 0.5], ["O", "6k", 0.3713, 0, 0.287]], "relaxed_in": "r²SCAN", "starting_structure": "a calculated one from the Alexandria database", "slab": {"atoms": 108, "thickness_A": 19.9, "surface_cell": {"a": 5.18, "b": 13.29, "gamma": 90.0}}}, "values": {"surface_energy_J_per_m2": 0.93, "ionisation_energy_eV": 6.24, "electron_affinity_eV": 5.14, "ionisation_energy_hse06_eV": 7.21, "electron_affinity_hse06_eV": 4.86, "gap_at_face_eV": 0.74, "filled_surface_states_above_valence_top_eV": 0.36, "tensile_surface_stress_averaged_over_directions_N_per_m": 0.7, "outer_atoms_move_out_from_slab_middle_A": {"O": 0.0}, "moment_within_spheres_of_topmost_atoms_μB": {"Ru": 1.2}, "their_moment_within_spheres_in_the_crystal_μB": {"Ru": 1.43}}, "ground_state": {"method": "r²SCAN", "program": "dft", "energy_above_hull_meV_per_atom": 0, "magnetic_order": "antiferromagnetic"}, "notes_on_the_results": {"notes": ["Another cut of this face gives 1.17 J/m².", "The remaining notes are on the crystal's structure and ground state.", "Without a U, the gap in r²SCAN of a compound with moments on an open d shell can be several times too narrow.", "The ground state leaves out spin–orbit coupling, which is strong on Ru, and can change or remove the moments, and with them the order and any gap."]}, "run_times": {"this_property": ["The learned potential PET-OMat, first guess at the structure, which DFT may not use (18 atoms): 7 s on 4 vCPUs (AMD EPYC).", "The learned potential PET-OMat, screening and relaxations of candidate slabs, 4 runs: from 2.4 min (at most 96 atoms, 1 face) to 7.8 min (at most 200 atoms, 4 faces) on 16 vCPUs (AMD EPYC), summing to 20 min.", "r²SCAN single point, 14 runs (spin-polarised, cell with vacuum): from 46 s (72 atoms, 8 k-points) to 10 min (54 atoms, 121 k-points) on 16 vCPUs (AMD EPYC), summing to 38 min.", "r²SCAN single point, 5 runs (spin-polarised): from 8 s (18 atoms, 48 k-points) to 63 s (36 atoms, 96 k-points) on 4 vCPUs (AMD EPYC), summing to 2.9 min.", "r²SCAN relaxation in a fixed cell, 8 runs (spin-polarised, cell with vacuum): from 69 s (54 atoms, 8 k-points, 6 steps) to 8.0 min (108 atoms, 10 k-points, 9 steps) on 16 vCPUs (AMD EPYC), summing to 25 min.", "r²SCAN single point with band energies, 4 runs (spin-polarised, cell with vacuum): from 4.9 min to 10 min (both of those: 108 atoms, 18 k-points, bands at 22 k-points) on 16 vCPUs (AMD EPYC), summing to 28 min.", "r²SCAN single point with band energies (18 atoms, 48 k-points, bands at 1 k-point, spin-polarised): 8 s on 4 vCPUs (AMD EPYC).", "HSE06 single point with band energies (18 atoms, 48 k-points, bands at 2 k-points, spin-polarised): 32 s on 16 vCPUs (AMD EPYC).", "HSE06 single point, 3 runs (72 atoms, 8 k-points, spin-polarised, cell with vacuum): 68 min to 2.0 h each on 32 vCPUs (AMD EPYC), summing to 4.8 h.", "HSE06 single point, unfinished (54 atoms, 8 k-points, spin-polarised, cell with vacuum): 5.0 h on 16 vCPUs (AMD EPYC).", "Together these used 263 vCPU-hours.", "These runs were for 5 cuts of its faces together."]}}